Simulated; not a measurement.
{"material": "amorphous SiO₂/largely crystalline HfO₂ with an oxide layer of Pm, at 10.9×10¹⁴ cations/cm²", "family": "thinner and thicker dipole layers between amorphous silica and largely crystalline hafnia", "design": {"dopant": "Pm", "codopant": null, "share": 50, "cations": 12}, "added_cations_1e14_per_cm2": {"Pm": 10.88}, "method": "Learned potentials made this structure. NEP89 quenched the two films, and PET-MAD relaxed them, and then, with every mass set to 25 u, melted the middle of the stack at 5000 K, held it at 3200 K for 4.5 ps, cooled it to 1400 K in 9 ps and then to 100 K, and relaxed it. r²SCAN in our DFT code at 500 eV (PAW, Γ point, dipole correction) then relaxed it for up to 12 steps, towards 0.12 eV/Å. Atoms tagged 0 stayed where the potentials put them, and those tagged 2 moved as one body. The undoped stacks' and crystalline oxides' values were calculated beforehand in our DFT code, with the same PAW files. A threshold shift is the vacuum step of a blank, which is the same stack with a layer of HfO₂, less this stack's. The learned potential is poor for open 4f shells, so it melted La in place of Pm, and only the DFT relaxation tells the two apart. There Pm is trivalent, with its 4f electrons held in the core, so their levels are left out of the gap. The blank's layer has as many cations as this one. What HSE06 adds to the blank is taken from a blank with eight. No cell was tested for whether bonds still join the silica to the hafnia.", "check_against_measurements": "At this dose the method failed its check. With La, Al and Y, mean shifts from the blank were 0.37 V off, where predicting no shift gives 0.29, though the three came out in the measured order. From the stack with no layer, which wasn't the check's zero, they were 0.20 V off. The measured values were interpolated or scaled from other doses, and the other elements and quantities are unchecked at this one. No measured shift was compared for Pm.", "limits": "There is no silicon channel, gate metal or fixed charge, and the layer was put at the interface by hand. The potentials have no explicit long-range electrostatics. PET-MAD's energies favour large dipoles more than r²SCAN's do, so it probably exaggerates differences between layers. The slab's free faces can set its gap. The melt's height is fixed by an assumed volume for each oxide, which the added thickness mostly repeats.", "note": "This is one small glass. Its step scatters from glass to glass by 0.6 to 1.2 V, depending on the layer, so only the mean of many is a prediction. A state's shares are as our DFT code divides it among the atoms, and another division would give other shares.", "caution": "Some of these results are doubtful; see the notes after them.", "zero_of_the_shifts": "The blank only adds HfO₂ to HfO₂, which should shift nothing, yet its vacuum step lies 0.41 ± 0.05 V from that of the stack with no layer, for an unknown cause. So the zero of these shifts is unsure by about that much, and those from the blank were mostly more negative than the measured ones.", "threshold_shift_of_all_cells_V": {"mean": -0.833, "standard_error": 0.078, "cells": 128, "mean_from_the_stack_with_no_layer": -0.423}, "r2SCAN": {"vacuum_step_hafnia_less_silica_eV": -0.785, "slab_gap_eV": 3.836, "highest_filled_state_shares": {"O": 0.94, "Si": 0.0, "Hf": 0.04, "Pm": 0.02}, "lowest_empty_state_shares": {"O": 0.4, "Si": 0.0, "Hf": 0.59, "Pm": 0.01}, "threshold_shift_V": -1.075, "largest_force_left_eV_per_angstrom": 0.111, "dopants": {"Pm": {"effective_coordination_number": 5.36, "oxygen_bond_angstrom": 2.368, "share_of_its_oxygens_on_Si": 0.39, "share_of_its_oxygens_on_Hf": 0.53}}, "Si_O_Si_bridges": 42, "oxygens_on_one_Si": 13, "O_O_bonds": 0}, "structure_from_the_learned_potentials": {"cell_angstrom": [10.5, 10.5, 31.0], "elements": "O Si O O O O Si O O O Si O O Si O O Si Si Si O O Si O O O Si Si O Si O O O Si O O Si Si O O Si O Si O Si O O O O Si Si O O Si O O Si O O Si O O O O O O O Si O O O Si O O O Hf O O O O O Hf O O Hf O O Hf O O O Hf O O O Hf O O O Hf O Hf O O O O O O O O O O O Hf O O Hf Hf Hf O O Hf O O Hf Hf Hf Hf Hf Hf Hf O O O Hf Hf Hf O O O O O O Hf O Pm Pm Pm O Pm Pm Pm O Pm O O O O Pm Pm O Pm O O O O O Pm O O O O O O Pm", "tags": "010010001011001101110100101100110100100110001000000100100001011101101111112212221112112212212112212111222112122222112122222121222111111121111212111111111111111111111111111111", "positions_angstrom": [[7.891, 5.193, 6.486], [9.224, 1.846, 10.921], [6.822, 0.282, 8.216], [1.609, 0.13, 8.166], [2.009, 2.018, 10.295], [0.536, 1.276, 6.045], [8.693, 3.921, 7.15], [8.406, 7.182, 8.187], [2.388, 6.904, 12.489], [0.491, 7.145, 8.08], [8.901, 4.84, 10.202], [7.804, 1.819, 10.019], [2.058, 3.404, 5.536], [9.74, 7.282, 9.126], [9.932, 6.102, 10.238], [6.632, 8.319, 10.02], [4.563, 2.6, 8.425], [2.474, 8.122, 11.452], [5.88, 4.25, 15.018], [7.449, 5.524, 10.603], [5.439, 8.671, 7.919], [10.076, 9.266, 11.416], [3.94, 5.146, 5.397], [1.858, 6.798, 5.807], [2.791, 7.534, 9.974], [4.308, 0.776, 6.096], [6.306, 6.816, 10.67], [1.18, 9.059, 11.443], [6.03, 9.64, 9.07], [7.02, 7.79, 6.013], [4.966, 0.446, 15.107], [1.042, 0.471, 14.812], [7.302, 1.797, 8.482], [9.64, 8.675, 9.944], [4.41, 7.724, 5.652], [0.564, 7.515, 6.483], [4.816, 10.239, 11.843], [9.622, 7.086, 5.855], [4.414, 2.258, 5.347], [2.811, 3.42, 10.643], [6.573, 5.668, 15.439], [1.221, 1.483, 8.969], [6.127, 2.892, 8.522], [3.434, 6.524, 6.133], [6.07, 6.964, 12.253], [3.928, 3.719, 7.47], [5.436, 10.142, 5.739], [4.317, 1.161, 7.688], [8.194, 6.815, 6.607], [3.628, 3.622, 5.881], [8.135, 2.38, 7.198], [2.978, 5.568, 17.819], [0.884, 2.815, 6.465], [3.536, 6.479, 7.743], [10.178, 1.564, 9.485], [1.424, 10.497, 6.544], [8.848, 4.271, 8.711], [2.868, 0.084, 5.808], [5.616, 8.594, 6.302], [9.513, 3.611, 11.076], [0.703, 9.109, 6.226], [4.426, 1.231, 12.298], [2.65, 4.864, 9.83], [5.254, 10.435, 10.253], [10.112, 3.799, 6.377], [4.259, 2.896, 10.002], [3.484, 6.206, 9.343], [1.507, 2.741, 7.981], [5.013, 6.125, 9.926], [8.287, 1.984, 12.4], [5.854, 9.711, 14.58], [9.849, 0.386, 11.576], [3.177, 7.334, 19.906], [5.41, 8.896, 20.564], [10.139, 0.694, 24.123], [8.391, 10.078, 23.836], [10.12, 0.834, 21.962], [6.639, 9.756, 25.648], [8.39, 7.354, 23.644], [8.386, 2.104, 23.637], [6.622, 4.57, 19.561], [6.668, 0.876, 21.955], [8.362, 3.847, 18.489], [4.888, 8.608, 25.225], [9.994, 3.348, 20.989], [0.671, 3.664, 17.606], [1.388, 8.61, 25.229], [1.387, 4.831, 23.839], [9.315, 5.596, 14.237], [4.888, 10.079, 23.834], [8.388, 3.355, 25.223], [6.578, 6.415, 22.023], [8.389, 4.829, 23.837], [3.008, 2.236, 16.577], [8.381, 7.123, 21.456], [3.139, 2.063, 25.593], [3.143, 7.314, 25.601], [1.288, 3.454, 14.782], [6.638, 5.943, 24.128], [1.134, 0.96, 19.816], [10.115, 4.677, 19.161], [10.311, 9.73, 18.076], [4.886, 4.831, 23.838], [6.635, 7.315, 25.596], [6.637, 2.063, 25.591], [10.172, 6.479, 22.067], [3.118, 8.599, 22.018], [4.884, 7.355, 23.641], [3.155, 1.327, 21.87], [4.886, 2.104, 23.637], [10.135, 2.062, 25.596], [1.388, 10.08, 23.836], [3.138, 0.694, 24.122], [1.385, 7.357, 23.647], [7.446, 9.588, 14.934], [8.473, 2.147, 21.519], [8.39, 8.607, 25.227], [1.27, 2.248, 21.37], [3.137, 9.756, 25.649], [1.385, 2.107, 23.639], [4.887, 3.355, 25.223], [10.14, 9.754, 25.652], [10.136, 7.312, 25.605], [1.574, 7.245, 21.529], [10.138, 5.945, 24.131], [10.006, 10.162, 19.952], [1.386, 3.358, 25.225], [6.64, 0.692, 24.121], [3.137, 5.946, 24.13], [6.699, 10.27, 19.96], [0.81, 8.717, 20.408], [3.152, 5.897, 21.966], [8.339, 8.928, 20.544], [2.376, 4.26, 16.359], [4.715, 7.286, 21.475], [5.039, 2.267, 21.48], [6.637, 4.504, 25.651], [2.053, 3.58, 20.218], [5.097, 1.118, 19.825], [10.031, 6.033, 17.646], [6.711, 2.974, 15.51], [10.137, 4.503, 25.653], [3.199, 5.187, 19.774], [3.136, 4.504, 25.653], [8.874, 4.118, 16.194], [4.929, 7.918, 17.781], [9.215, 0.548, 14.162], [5.204, 8.26, 15.037], [2.807, 1.683, 14.145], [4.182, 6.426, 13.943], [0.775, 1.271, 17.07], [2.714, 3.668, 12.211], [1.127, 7.582, 18.018], [5.36, 6.221, 19.595], [4.636, 3.955, 20.589], [5.677, 3.703, 18.109], [5.966, 9.772, 12.89], [7.798, 7.251, 13.931], [5.342, 1.723, 17.186], [8.392, 1.004, 19.831], [6.181, 2.79, 11.831], [4.28, 4.294, 15.387], [5.762, 4.316, 13.366], [9.366, 1.879, 15.978], [3.11, 9.121, 17.904], [3.666, 9.116, 11.947], [3.118, 9.963, 20.173], [2.172, 5.946, 15.137], [8.402, 5.806, 20.02], [9.344, 8.615, 12.685], [6.235, 9.868, 18.095], [6.934, 3.356, 21.185], [1.108, 5.973, 19.906], [0.84, 5.159, 13.322]]}, "structure_after_r2SCAN": {"cell_angstrom": [10.5, 10.5, 31.0], "elements": "O Si O O O O Si O O O Si O O Si O O Si Si Si O O Si O O O Si Si O Si O O O Si O O Si Si O O Si O Si O Si O O O O Si Si O O Si O O Si O O Si O O O O O O O Si O O O Si O O O Hf O O O O O Hf O O Hf O O Hf O O O Hf O O O Hf O O O Hf O Hf O O O O O O O O O O O Hf O O Hf Hf Hf O O Hf O O Hf Hf Hf Hf Hf Hf Hf O O O Hf Hf Hf O O O O O O Hf O Pm Pm Pm O Pm Pm Pm O Pm O O O O Pm Pm O Pm O O O O O Pm O O O O O O Pm", "tags": "010010001011001101110100101100110100100110001000000100100001011101101111112212221112112212212112212111222112122222112122222121222111111121111212111111111111111111111111111111", "positions_angstrom": [[7.891, 5.193, 6.486], [9.236, 1.879, 10.907], [6.822, 0.282, 8.216], [1.609, 0.13, 8.166], [2.019, 2.021, 10.267], [0.536, 1.276, 6.045], [8.693, 3.921, 7.15], [8.406, 7.182, 8.187], [2.395, 6.827, 12.207], [0.491, 7.145, 8.08], [8.89, 4.864, 10.195], [7.774, 1.826, 10.052], [2.058, 3.404, 5.536], [9.74, 7.282, 9.126], [9.97, 6.097, 10.233], [6.682, 8.391, 10.007], [4.563, 2.6, 8.425], [2.488, 8.124, 11.297], [5.796, 4.404, 14.497], [7.493, 5.657, 10.531], [5.439, 8.671, 7.919], [10.158, 9.308, 11.349], [3.94, 5.146, 5.397], [1.858, 6.798, 5.807], [2.791, 7.626, 9.801], [4.308, 0.776, 6.096], [6.335, 6.879, 10.64], [1.269, 9.151, 11.339], [6.03, 9.64, 9.07], [7.02, 7.79, 6.013], [5.109, 0.712, 14.762], [1.072, 0.625, 14.499], [7.302, 1.797, 8.482], [9.665, 8.688, 9.917], [4.41, 7.724, 5.652], [0.564, 7.515, 6.483], [4.684, 10.236, 11.712], [9.622, 7.086, 5.855], [4.414, 2.258, 5.347], [2.831, 3.426, 10.595], [6.469, 5.833, 14.875], [1.221, 1.483, 8.969], [6.127, 2.892, 8.522], [3.434, 6.524, 6.133], [6.127, 7.095, 12.218], [3.928, 3.719, 7.47], [5.436, 10.142, 5.739], [4.317, 1.161, 7.688], [8.194, 6.815, 6.607], [3.628, 3.622, 5.881], [8.135, 2.38, 7.198], [2.996, 5.995, 17.224], [0.884, 2.815, 6.465], [3.536, 6.479, 7.743], [10.162, 1.6, 9.448], [1.424, 10.497, 6.544], [8.848, 4.271, 8.711], [2.868, 0.084, 5.808], [5.616, 8.594, 6.302], [9.514, 3.633, 11.06], [0.703, 9.109, 6.226], [4.127, 1.165, 12.142], [2.689, 4.888, 9.806], [5.109, 10.426, 10.138], [10.112, 3.799, 6.377], [4.281, 2.891, 10.009], [3.501, 6.239, 9.328], [1.507, 2.741, 7.981], [5.016, 6.225, 9.93], [8.385, 1.956, 12.429], [5.907, 9.88, 14.336], [9.908, 0.414, 11.514], [3.222, 7.83, 19.22], [5.437, 9.338, 19.773], [10.228, 1.183, 23.456], [8.48, 10.567, 23.17], [10.204, 1.276, 21.303], [6.728, 10.245, 24.981], [8.479, 7.843, 22.977], [8.476, 2.594, 22.97], [6.634, 5.013, 18.879], [6.738, 1.333, 21.285], [8.342, 4.399, 17.758], [4.977, 9.098, 24.558], [10.112, 3.799, 20.31], [0.596, 4.013, 17.109], [1.477, 9.099, 24.562], [1.476, 5.321, 23.172], [9.287, 5.626, 13.853], [4.977, 10.568, 23.167], [8.477, 3.845, 24.556], [6.651, 6.912, 21.366], [8.478, 5.318, 23.17], [2.992, 2.51, 16.155], [8.449, 7.589, 20.804], [3.228, 2.552, 24.926], [3.232, 7.804, 24.934], [1.138, 3.609, 14.487], [6.727, 6.432, 23.461], [1.224, 1.381, 19.157], [10.09, 5.267, 18.45], [10.429, 10.085, 17.493], [4.975, 5.32, 23.171], [6.724, 7.804, 24.929], [6.726, 2.553, 24.924], [10.242, 6.939, 21.403], [3.223, 9.042, 21.381], [4.974, 7.845, 22.974], [3.238, 1.739, 21.242], [4.975, 2.594, 22.97], [10.224, 2.551, 24.929], [1.477, 10.569, 23.169], [3.227, 1.183, 23.455], [1.474, 7.847, 22.98], [7.481, 9.596, 14.657], [8.592, 2.618, 20.838], [8.479, 9.097, 24.56], [1.366, 2.703, 20.689], [3.226, 10.245, 24.982], [1.474, 2.596, 22.972], [4.976, 3.845, 24.556], [10.229, 10.244, 24.985], [10.225, 7.802, 24.938], [1.647, 7.679, 20.887], [10.227, 6.435, 23.464], [10.078, 10.574, 19.336], [1.476, 3.847, 24.558], [6.729, 1.182, 23.454], [3.226, 6.435, 23.463], [6.775, 10.753, 19.329], [0.919, 9.169, 19.796], [3.256, 6.374, 21.302], [8.385, 9.39, 19.911], [2.302, 4.556, 15.938], [4.791, 7.776, 20.824], [5.11, 2.725, 20.823], [6.726, 4.993, 24.984], [2.296, 3.946, 19.58], [5.098, 1.549, 19.183], [10.191, 6.64, 17.074], [6.635, 3.123, 14.997], [10.226, 4.992, 24.986], [3.314, 5.627, 19.158], [3.225, 4.993, 24.986], [8.845, 4.073, 15.576], [4.964, 8.501, 17.369], [9.323, 0.458, 13.987], [5.11, 8.512, 14.832], [2.717, 1.931, 13.86], [4.164, 6.668, 13.726], [0.824, 1.603, 16.626], [2.578, 3.679, 12.14], [1.33, 8.062, 17.552], [5.388, 6.683, 18.925], [4.778, 4.483, 20.07], [5.628, 4.045, 17.552], [6.005, 10.026, 12.64], [7.86, 7.323, 13.743], [5.215, 2.009, 16.726], [8.495, 1.446, 19.171], [6.2, 2.384, 12.045], [4.211, 4.518, 14.903], [5.662, 4.298, 12.858], [9.333, 1.936, 15.631], [3.17, 9.762, 17.388], [3.757, 8.939, 11.928], [3.163, 10.432, 19.607], [2.096, 6.131, 14.688], [8.42, 6.292, 19.368], [9.473, 8.65, 12.635], [6.321, 10.401, 17.461], [7.039, 3.761, 20.45], [1.217, 6.366, 19.312], [0.829, 5.25, 12.988]]}, "notes_on_the_results": {"known_limit": "Where our DFT code holds a lanthanide's 4f shell in the core, it uses pslibrary's PAW files with an added f projector. That projector was set by agreement with VASP, so a repeat in VASP isn't wholly independent. "}, "run_times": ["melt and quench of 2 cells with the learned potential PET-MAD, 64 runs (174 atoms): 4,081 to 6,000 s each on 4 vCPUs (AMD EPYC).", "r²SCAN relaxation in our DFT code, 128 runs (174 atoms): 169 to 997 s each on 16 vCPUs (AMD EPYC, Intel Xeon).", "HSE06 single point in our DFT code, 4 runs (174 atoms): 548 to 1,548 s each on 16 vCPUs (AMD EPYC, Intel Xeon)."]}